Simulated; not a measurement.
{"title": "HF splitting its H–F bond, from starts over Ti and O, on fluorinated anatase TiO₂(001), with 4.7 terminal F per nm²", "sort": "an etchant's dissociation", "process": "chemical etching, by neutral molecules or atoms in a vacuum, with no ions, light or solvent", "equation": "the surface + HF(g) → F (on 1 Ti) + H (on 1 O), with the surface's Ti100–F112 formed", "notation": "A star marks an atom that is bound to the rest of the solid, a dot a dangling bond, and (g) one molecule or atom in the gas.", "surface": "fluorinated anatase TiO₂(001), with 4.7 terminal F per nm².", "molecules": ["HF, hydrogen fluoride"], "series": [{"series": "A molecule parts over two of the surface's atoms (the proton's relay: none; the surface: fluorinated anatase TiO₂(001), with 4.7 terminal F per nm²; the atoms to which its halves are drawn: Ti and O)", "what_changes": "the etchant", "here": "HF"}, {"series": "A molecule parts over two of the surface's atoms (the etchant: HF; the proton's relay: none; the atoms to which its halves are drawn: a cation and O)", "what_changes": "the surface and its site", "here": "fluorinated anatase TiO₂(001), with 4.7 terminal F per nm²; Ti and O"}], "method": {"slab": "The slab was cut from the bulk crystal, with 4 trilayers, of which the lowest 2 are held. In every third row of its Ti–O–Ti bridges each O was exchanged for two F, at places that were sought with the learned potential PET-MAD and ranked in r²SCAN+rVV10. Its back has the same ending, which is held too. For this record DFT relaxed all but the 57 held atoms of the slab's 114 (Ti₃₆O₆₆F₁₂), in a periodic cell of 11.33 by 11.33 Å at 90° (1.28 nm²) that is 25 Å high.", "dft": "Plane-wave PAW DFT, with a cutoff of 570 eV (around which the plane waves fade out), a 2×2 mesh of k-points shifted from Γ by 0.5 and 0.5 of a step, Gaussian smearing of 0.01 eV and a dipole correction. Each gas is one molecule in a box, at the same cutoff. Structures were converged on r²SCAN+rVV10's own forces, to 0.03 eV/Å unless a doubt says otherwise, by our optimiser, in which a learned potential only chooses the next point. Each energy is then a single point with a search for lower electronic states, magnetic ones included. The values in HSE06-D3(BJ), rev-vdW-DF2, RPBE and ωB97M-V are such single points on r²SCAN+rVV10's structures, and not those methods' own minima or saddles. RPBE has no dispersion term, so can put a state that dispersion binds, as it does a large adsorbed molecule, far too high.", "search": "Paths were searched with the potential PET-MAD (PET-MAD-S 1.6, learned from r²SCAN without spin), with D3(BJ) added. From 3 choices of reacting atoms it relaxed 112 poses with the bonds half made, tried to climb from 17 of them to saddles, and drove the bonds from 10 other starts, and found 21 paths, repeats included. 5 of the lowest paths were then tried in DFT. The record gives one that runs downhill from the gas if there is one, and otherwise the lowest, preferring those without side reactions. Each saddle has a negative curvature in DFT, and was followed down on both sides. A lower path, or another reaction altogether, may exist. Any barrier between the gas and the path's start wasn't searched for in DFT. Beside those counts, a second search from 40 new starts, with another learned potential, offered DFT two further paths. DFT also relaxed an adsorbed form that an earlier search had met on this surface, for this step or another. That gave the adsorbed complex.", "zero_point_terms": "They are harmonic, from the vibrations of 9 atoms at and around the reacting bonds, with all the others held.", "warnings": "The optimiser's points go through the program's interface for dynamics, which can warn of a trajectory's energy whenever the search jumps to an unrelated structure. A real change of electronic state at a given structure shows against its single point, and is then listed as a doubt."}, "known_errors": ["This sort of step hasn't been checked against measurements. Where 17 saddles from the same search were set against experiments, mostly for small molecules on silicon and metals, r²SCAN+rVV10's energy from the gas was off by 0.38 eV on average (70% of their mean size), and too low in 16.", "In a random 44 steps with a whole barrier, a harder search from another seed moved that by a mean 0.04 eV (3%), and lowered no highest saddle by over 0.05 eV, but in two it found only a barrier 0.3 or 0.5 eV (5 or 48%) higher. Of eight with a partial or stray path, it lowered one by 1.05 eV (75% of those barriers' mean). Of 11 with no barrier, it gave a saddle in one. ", "Energies are electronic ones, extrapolated to no smearing, with no zero-point, thermal or entropy terms and no spin–orbit coupling. They hold for this slab and coverage, and the slab's size wasn't varied for this case."], "doubts": ["Some of these results are doubtful; see the notes after them."], "reacting_bonds": {"mechanism_searched": "The molecule's F is drawn towards Ti, but may end elsewhere. Its H is drawn towards O, but may end elsewhere.", "site_and_mechanism": "over two bonded atoms", "bonds_to_break": ["F115–H116"], "pairs_that_the_search_drew_together": ["Ti94–F115", "O106–H116"]}, "outcome": "One saddle was found on the path.", "values": [{"quantity": "barrier", "definition": "The energy of the saddle less that of the adsorbed complex. The path itself starts 0.30 eV above the latter, and no barrier between those two was calculated.", "eV": {"r²SCAN+rVV10": 0.32, "HSE06-D3(BJ)": 0.24, "rev-vdW-DF2": 0.29, "RPBE": 0.18, "ωB97M-V": 0.33}, "agreement": "The slab's 4 methods with dispersion span 0.09 eV, or 28% of r²SCAN+rVV10's value.", "zero_point_term_to_add_eV": {"r²SCAN+rVV10": -0.05}}, {"quantity": "saddle's energy from the gas", "definition": "The energy of the saddle less that of the reactants apart. It's negative where the saddle lies below the gas's level.", "eV": {"r²SCAN+rVV10": -0.33, "HSE06-D3(BJ)": -0.11, "rev-vdW-DF2": -0.17, "RPBE": 0.38, "ωB97M-V": -0.21}, "agreement": "The slab's 4 methods with dispersion agree on the sign, and span 0.22 eV, or 67% of r²SCAN+rVV10's value. RPBE, without dispersion, has the opposite sign to r²SCAN+rVV10.", "zero_point_term_to_add_eV": {"r²SCAN+rVV10": 0.0}}, {"quantity": "reverse barrier", "definition": "The energy of the saddle less that of the path's end.", "eV": {"r²SCAN+rVV10": 0.58, "HSE06-D3(BJ)": 0.59, "rev-vdW-DF2": 0.48, "RPBE": 0.45, "ωB97M-V": 0.67}, "agreement": "The slab's 4 methods with dispersion span 0.19 eV, or 33% of r²SCAN+rVV10's value.", "zero_point_term_to_add_eV": {"r²SCAN+rVV10": -0.08}}, {"quantity": "largest rise", "definition": "Each method's own largest rise from one state to a later one, between the reactants and the products, among the states that it calculated. In r²SCAN+rVV10 it's from the adsorbed complex to the saddle.", "eV": {"r²SCAN+rVV10": 0.32, "HSE06-D3(BJ)": 0.24, "rev-vdW-DF2": 0.29, "RPBE": 0.38, "ωB97M-V": 0.33}, "agreement": "The slab's 4 methods with dispersion span 0.09 eV, or 28% of r²SCAN+rVV10's value.", "zero_point_term_to_add_eV": {"r²SCAN+rVV10": -0.05}}, {"quantity": "adsorption energy", "definition": "The energy of the adsorbed complex less that of the reactants apart. It's negative where the gas binds, before it reacts. Only places near the reacting sites were searched.", "eV": {"r²SCAN+rVV10": -0.66, "HSE06-D3(BJ)": -0.35, "rev-vdW-DF2": -0.46, "RPBE": 0.2, "ωB97M-V": -0.54}, "agreement": "The slab's 4 methods with dispersion agree on the sign, and span 0.31 eV, or 47% of r²SCAN+rVV10's value. RPBE, without dispersion, has the opposite sign to r²SCAN+rVV10.", "zero_point_term_to_add_eV": {"r²SCAN+rVV10": 0.04}}, {"quantity": "reaction energy", "definition": "The energy of the path's end less that of the reactants apart. It's negative where the step releases energy. The product is the minimum in which this path ends, and may not be the lowest.", "eV": {"r²SCAN+rVV10": -0.92, "HSE06-D3(BJ)": -0.7, "rev-vdW-DF2": -0.65, "RPBE": -0.07, "ωB97M-V": -0.88}, "agreement": "The slab's 4 methods with dispersion agree on the sign, and span 0.27 eV, or 29% of r²SCAN+rVV10's value. RPBE, without dispersion, has the same sign as r²SCAN+rVV10.", "zero_point_term_to_add_eV": {"r²SCAN+rVV10": 0.08}}, {"quantity": "reaction energy to the lowest product found", "definition": "The energy of the same bond's splitting, to the lowest product of a separate search over sites and conformers, which a learned potential proposed and DFT relaxed. No path to that product was calculated. This case's series take this value. Its route or site: over two bonded atoms. In it Ti97 is bonded to F115, F109, O88, O89, O80 and O108; O108 is bonded to H116, Ti95 and Ti97; F115 is bonded to Ti97; H116 is bonded to O108. The lowest product also has Ti102–F109 formed, which its energy includes.", "eV": {"r²SCAN+rVV10": -1.06, "HSE06-D3(BJ)": -0.79, "rev-vdW-DF2": -0.82, "RPBE": -0.31, "ωB97M-V": -1.0}, "agreement": "The slab's 4 methods with dispersion agree on the sign, and span 0.27 eV, or 25% of r²SCAN+rVV10's value. RPBE, without dispersion, has the same sign as r²SCAN+rVV10."}], "rate_constants": {"about": "log₁₀ of rates in s⁻¹ over one saddle at one site, by harmonic transition-state theory. Each takes its method's energies, and r²SCAN+rVV10's quantum vibrations of the atoms that the zero-point terms cover, with those under 50 cm⁻¹ raised to that. The spread is that of the methods with dispersion. It isn't the whole error, since tunnelling, other paths, anharmonic motion and the other atoms' entropy are left out. None is given where a barrier is too low for the theory, or from a molecule that the method binds by under 3kT. They haven't been checked against measurements, and aren't rates of growth or etching.", "tables": [{"of": "From the gas over the saddle. It's for a free site and an ideal gas at 1 Torr, and holds while adsorbed molecules mostly desorb again. None is given where they would mostly fill the site.", "rates": [{"celsius": 250, "log10_per_second": {"r²SCAN+rVV10": null, "HSE06-D3(BJ)": 4.3, "rev-vdW-DF2": 4.8, "RPBE": -0.4, "ωB97M-V": null}}, {"celsius": 600, "log10_per_second": {"r²SCAN+rVV10": null, "HSE06-D3(BJ)": 3.9, "rev-vdW-DF2": 4.2, "RPBE": 1.0, "ωB97M-V": 4.4}}]}, {"of": "From the adsorbed complex over the saddle. The molecule can desorb instead, so this doesn't rank gases by how readily they react.", "rates": [{"celsius": 25, "log10_per_second": {"r²SCAN+rVV10": 8.4, "HSE06-D3(BJ)": 9.8, "rev-vdW-DF2": 8.9, "RPBE": null, "ωB97M-V": 8.2}, "spread_in_decades": 1.6}, {"celsius": 250, "log10_per_second": {"r²SCAN+rVV10": 10.5, "HSE06-D3(BJ)": 11.3, "rev-vdW-DF2": 10.8, "RPBE": null, "ωB97M-V": 10.4}, "spread_in_decades": 0.9}, {"celsius": 600, "log10_per_second": {"r²SCAN+rVV10": 11.6, "HSE06-D3(BJ)": 12.1, "rev-vdW-DF2": 11.8, "RPBE": null, "ωB97M-V": 11.5}, "spread_in_decades": 0.6}]}, {"of": "Backwards from the path's end over the saddle.", "rates": [{"celsius": 25, "log10_per_second": {"r²SCAN+rVV10": 4.3, "HSE06-D3(BJ)": 4.1, "rev-vdW-DF2": 5.9, "RPBE": 6.5, "ωB97M-V": 2.8}, "spread_in_decades": 3.1}, {"celsius": 250, "log10_per_second": {"r²SCAN+rVV10": 7.9, "HSE06-D3(BJ)": 7.8, "rev-vdW-DF2": 8.9, "RPBE": 9.2, "ωB97M-V": 7.1}, "spread_in_decades": 1.8}, {"celsius": 600, "log10_per_second": {"r²SCAN+rVV10": 9.9, "HSE06-D3(BJ)": 9.8, "rev-vdW-DF2": 10.4, "RPBE": 10.6, "ωB97M-V": 9.4}, "spread_in_decades": 1.0}]}]}, "notes": ["Where two minima follow each other on the path, the saddle between them wasn't located. They can differ in conformation or in bonding."], "states": {"about": "All of these are r²SCAN+rVV10's, unless a key names another method. An atom's number is its place in the cell, and a bonded neighbour is any atom within about 1.3 times the sum of the covalent radii, which at a saddle can be a mere contact. Energies count from the surface before the step, with any arriving gas far away. An imaginary wavenumber is from DFT's curvature along a direction that the optimiser's model gave, so its size is a lower limit. Stiff vibrations are the harmonic ones above 1300 cm⁻¹, of the atoms around the reacting bonds alone. A slab's gap and edges are those of the whole thin slab at its k-points, surface states and underside included, so they aren't the material's own. Those points omit Γ, so they can overstate even the slab's gap, and serve only to compare states. Where a molecule has no bound empty level, its LUMO is a state of its box. The dipole is the whole cell's, and is positive where its positive end is on top.", "in_order": [{"state": "the surface before the step", "is": "a minimum", "bonded_neighbours_Å": {"Ti94": "O106 1.82, O104 1.82, O76 1.91, O86 1.92, O85 1.92", "O106": "Ti100 1.79, Ti94 1.82"}, "bader_charges_e": {"Ti94": 2.32, "O106": -1.08}, "gap_eV": {"r²SCAN+rVV10": 3.14, "HSE06-D3(BJ)": 4.29}, "band_edges_from_the_vacuum_eV": {"r²SCAN+rVV10": {"highest_filled": -8.92, "lowest_empty": -5.79}, "HSE06-D3(BJ)": {"highest_filled": -9.75, "lowest_empty": -5.46}}, "dipole_e_Å": -0.01}, {"state": "the arriving gas", "is": "a molecule of HF", "lengths_Å": {"F115–H116": 0.92}, "stiff_vibrations_per_cm": [4095], "bonded_neighbours_Å": {"F115": "H116 0.92", "H116": "F115 0.92"}, "bader_charges_e": {"F115": -0.72, "H116": 0.72}, "homo_lumo_gap_eV": {"r²SCAN+rVV10": 9.73, "HSE06-D3(BJ)": 10.74}}, {"state": "the adsorbed complex", "is": "a minimum off the path, the lowest that was found with the gas whole, which may lie at another site", "energy_eV": -0.66, "lengths_Å": {"F115–H116": 0.99, "F115–Ti100": 2.11, "H116–F112": 1.5}, "stiff_vibrations_per_cm": [2742], "bonded_neighbours_Å": {"Ti100": "O106 1.84, O79 1.91, O89 1.94, O91 1.94, F111 2.03, F115 2.11", "F112": "Ti99 1.86", "F115": "H116 0.99, Ti100 2.11", "H116": "F115 0.99"}, "bader_charges_e": {"Ti100": 2.39, "F112": -0.68, "F115": -0.75, "H116": 0.77, "sum over the atoms from the gas": 0.02}, "gap_eV": {"r²SCAN+rVV10": 2.96, "HSE06-D3(BJ)": 4.1}, "dipole_e_Å": 0.19, "other_bonds_since_the_reactants": "Ti99–F111 and Ti100–F115 formed"}, {"state": "the path's start", "is": "a minimum", "energy_eV": -0.36, "lengths_Å": {"F115–H116": 0.94, "Ti94–F115": 2.4, "O106–H116": 1.94}}, {"state": "intermediate 1", "is": "a minimum", "energy_eV": -0.35, "lengths_Å": {"F115–H116": 0.95, "Ti94–F115": 2.23, "O106–H116": 1.86}, "other_bonds_since_the_reactants": "Ti100–F112 formed"}, {"state": "the saddle", "is": "a saddle", "energy_eV": -0.33, "lengths_Å": {"F115–H116": 1.04, "Ti94–F115": 2.1, "O106–H116": 1.38}, "imaginary_wavenumber_per_cm": 240, "stiff_vibrations_per_cm": [2172], "bonded_neighbours_Å": {"Ti94": "O104 1.81, O86 1.92, O85 1.92, O76 1.96, O106 2.03, F115 2.10", "O106": "Ti100 1.77, Ti94 2.03", "F115": "H116 1.04, Ti94 2.10", "H116": "F115 1.04"}, "bader_charges_e": {"Ti94": 2.37, "O106": -1.14, "F115": -0.72, "H116": 0.71, "sum over the atoms from the gas": -0.02}, "gap_eV": {"r²SCAN+rVV10": 3.0, "HSE06-D3(BJ)": 4.15}, "dipole_e_Å": 0.02, "other_bonds_since_the_reactants": "Ti100–F112 formed"}, {"state": "the path's end", "is": "a minimum", "energy_eV": -0.92, "lengths_Å": {"F115–H116": 1.89, "Ti94–F115": 1.8, "O106–H116": 0.97}, "stiff_vibrations_per_cm": [3642], "bonded_neighbours_Å": {"Ti94": "F115 1.80, O104 1.82, O85 1.93, O86 1.93, O106 2.12, O76 2.13", "O106": "H116 0.97, Ti100 1.89, Ti94 2.12", "F115": "Ti94 1.80", "H116": "O106 0.97"}, "bader_charges_e": {"Ti94": 2.4, "O106": -1.2, "F115": -0.64, "H116": 0.63, "sum over the atoms from the gas": 0.0}, "gap_eV": {"r²SCAN+rVV10": 3.04, "HSE06-D3(BJ)": 4.19}, "dipole_e_Å": 0.0, "other_bonds_since_the_reactants": "Ti100–F112 formed"}]}, "structures": {"about": "Positions in Å of the reacting groups and the atoms that hold them, with the vacuum along +z. The minima and saddles are r²SCAN+rVV10's. The slab is periodic in its plane, so two bonded atoms may be printed a cell apart.", "the path's start": "O76 3.76 1.88 12.64; O85 1.88 1.87 14.16; O86 5.64 1.85 14.17; Ti94 3.74 1.88 14.57; Ti100 3.78 -1.56 14.67; O104 3.83 3.59 15.19; O106 3.81 0.13 15.20; F115 2.89 1.75 16.81; H116 2.99 0.82 16.81", "the saddle": "O76 3.77 1.98 12.62; O85 1.90 1.95 14.18; O86 5.64 1.95 14.18; Ti94 3.77 2.08 14.58; Ti100 3.77 -1.69 14.78; O104 3.77 3.81 15.08; O106 3.77 0.08 14.93; F115 3.81 1.60 16.62; H116 3.80 0.65 16.19", "the path's end": "O76 3.77 1.90 12.61; O85 1.92 1.95 14.20; O86 5.62 1.95 14.20; Ti94 3.77 2.10 14.74; Ti100 3.77 -1.89 14.72; O104 3.77 3.90 14.98; O106 3.77 -0.01 14.95; F115 3.77 1.86 16.52; H116 3.77 0.06 15.92"}, "notes_on_the_results": {"doubts": ["The spacing of the opened rows is this cell's, and the slab leaves out the real clean face's reconstruction."]}, "run_times": ["search for the step's paths with the learned potential PET-MAD and D3(BJ) (116 atoms): 2,266 s on 16 vCPUs (AMD EPYC).", "starts for a second search with the learned potential PET-MAD and D3(BJ) (116 atoms): 572 s on 8 vCPUs (AMD EPYC).", "searches for saddles and their ends with a learned potential, and not DFT (116 atoms): 58 s on one shared H100.", "single points on a second search's paths with the learned potential PET-MAD and D3(BJ) (116 atoms): 212 s on 4 vCPUs (AMD EPYC).", "r²SCAN+rVV10 relaxation, with the learned potential PET-MAD choosing the steps, 8 runs (114 to 116 atoms): 116 to 625 s each on 16 vCPUs (AMD EPYC, AMD EPYC 9755, Intel Xeon, Intel Xeon 6975P-C).", "r²SCAN+rVV10 single point, with a search for lower electronic states, 12 runs (114 to 116 atoms): 216 to 653 s each on 16 vCPUs (AMD EPYC, AMD EPYC 9755, Intel Xeon, Intel Xeon 6975P-C).", "r²SCAN+rVV10 relaxation of a molecule in the DFT code, with the learned potential PET-MAD choosing the steps (2 atoms): 11 s on 8 vCPUs (AMD EPYC).", "r²SCAN+rVV10 single point of a molecule in the DFT code, with a search for lower electronic states (2 atoms): 17 s on 8 vCPUs (AMD EPYC).", "r²SCAN+rVV10 search for saddles and their ends in the DFT code, with the learned potential PET-MAD choosing the steps (116 atoms): 10,557 s on 16 vCPUs (Intel Xeon).", "search for the lowest product with the learned potential PET-MAD and D3(BJ) (116 atoms): 445 s on 16 vCPUs (AMD EPYC).", "rev-vdW-DF2 single point, with a search for lower electronic states, 2 runs (114 to 116 atoms): 136 to 371 s each on 16 vCPUs (AMD EPYC, Intel Xeon).", "RPBE single point, with a search for lower electronic states, 2 runs (114 to 116 atoms): 94 to 120 s each on 16 vCPUs (AMD EPYC).", "HSE06-D3(BJ) single point, with a search for lower electronic states (116 atoms): 38 s on one H100.", "ωB97M-V single point, with a search for lower electronic states (116 atoms): 107 s on one H100.", "rev-vdW-DF2 single point of a molecule in the DFT code, with a search for lower electronic states (2 atoms): 9 s on 8 vCPUs (AMD EPYC).", "RPBE single point of a molecule in the DFT code, with a search for lower electronic states (2 atoms): 6 s on 8 vCPUs (AMD EPYC).", "HSE06-D3(BJ) single point of a molecule in the DFT code, with a search for lower electronic states (2 atoms): 12 s on 8 vCPUs (AMD EPYC).", "ωB97M-V single point of a molecule in the DFT code, with a search for lower electronic states (2 atoms): 30 s on 8 vCPUs (AMD EPYC).", "HSE06-D3(BJ) single point, with a search for lower electronic states (114 atoms): 1,104 s on 16 vCPUs (AMD EPYC).", "a run of the DFT code that needed more memory (114 atoms): 1,428 s on 16 vCPUs (Intel Xeon 6975P-C).", "ωB97M-V single point, with a search for lower electronic states (114 atoms): 3,265 s on 32 vCPUs (Intel Xeon).", "rev-vdW-DF2 single points on 3 structures in the DFT code, with a search for lower electronic states (116 atoms): 775 s on 16 vCPUs (AMD EPYC 9755).", "RPBE single points on 3 structures in the DFT code, with a search for lower electronic states (116 atoms): 704 s on 16 vCPUs (AMD EPYC 9755).", "HSE06-D3(BJ) single points on 3 structures in the DFT code, with a search for lower electronic states (116 atoms): 104 s on one H100.", "ωB97M-V single points on 3 structures in the DFT code, with a search for lower electronic states (116 atoms): 295 s on one H100.", "r²SCAN+rVV10 force constants by finite differences in the DFT code, 4 runs (114 to 116 atoms): 866 to 2,842 s each on 16 vCPUs (AMD EPYC, AMD EPYC 9755, Intel Xeon).", "r²SCAN+rVV10 force constants by finite differences in the DFT code (2 atoms): 25 s on 8 vCPUs (AMD EPYC)."]}